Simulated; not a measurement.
{"formula": "Zr2Ta4C3P3", "space_group": "C2/c", "property": "orbital make-up of the electronic states", "method": {"name": "r²SCAN, with Löwdin's projections of the states", "program": "our DFT code", "known_error": "In our tests on 61 crystals, our DFT code and VASP agreed within 0.05 eV on a centre and 1 point on a share nine times in ten, but another choice of orbitals often changes a share by 10 to 60% of itself, and typically moves a centre by 0.1 eV, or by 0.3 for an early metal's d and 0.7 for a metal's p."}, "notes": ["Our DFT code projects the states on free atoms' orbitals, made orthogonal by Löwdin's method, and our own script averages over energy, so counts and shares are approximate.", "A shell's centre is the mean energy of the middle 80% of its filled states, over all its element's atoms, and its marks are the means around their 10% and 90% points. Its count includes its share of the bonds, so a formally empty shell has one too.", "Energies are from the Fermi level, and states are counted down to −17 eV. A shell may have gaps between its marks, so its centre is a mean and needn't be a level. Weight in a distant band can pull a mark far out, and the centre too.", "Densities of states are of both spins, and are converged to about 5%, except beside narrow peaks and in dips. Those at the Fermi level are averaged over about 0.1 eV, so beside a steep edge they take in its tail.", "The rest of the states lies in shells that aren't named, such as most elements' outer s, or in no orbital, as between the atoms. Most metals' empty p shells aren't projected on, so their neighbours' counts and shares take in part of that weight.", "These states are calculated without spin–orbit coupling, which would split Ta 5d."], "values": {"filled_shells": {"Zr 4d": {"electrons_per_atom": 3.1, "centre_eV": null, "lower_mark_eV": null, "upper_mark_eV": -1.0}, "Ta 5d": {"electrons_per_atom": 3.9, "centre_eV": null, "lower_mark_eV": null, "upper_mark_eV": -1.0}, "C 2p": {"electrons_per_atom": 3.3, "centre_eV": -4.61, "lower_mark_eV": -6.5, "upper_mark_eV": -3.0}, "P 3p": {"electrons_per_atom": 3.7, "centre_eV": -4.13, "lower_mark_eV": -6.5, "upper_mark_eV": -1.8}}, "states_at_the_fermi_level_per_eV_per_atom": 0.23, "mean_states_per_eV_per_atom_in_ranges_from_the_fermi_level": {"−1.5 to 0 eV": 0.29, "−0.3 to 0 eV": 0.22, "0 to 0.3 eV": 0.27, "0 to 1.5 eV": 0.37}, "shares_at_the_fermi_level_percent": {"Ta 5d": 60, "Zr 4d": 22, "P 3p": 8, "C 2p": 6, "the rest": 5}, "states_at_the_fermi_level_per_eV_per_atom_of_its_element": {"Zr 4d": 0.3, "Ta 5d": 0.41, "C 2p": 0.053, "P 3p": 0.076}}, "structure": {"cell": {"a": 10.004, "b": 5.78, "c": 12.186, "beta": 105.86}, "sites": [["Zr", "8f", 0.0468, 0.0819, 0.8941], ["Ta", "8f", 0.1163, 0.4143, 0.0984], ["Ta", "8f", 0.2184, 0.4181, 0.4017], ["C", "4c", 0.25, 0.25, 0], ["C", "8f", 0.0853, 0.2562, 0.5], ["P", "4e", 0, 0.5702, 0.25], ["P", "8f", 0.1736, 0.0903, 0.2505]], "relaxed_in": "r²SCAN", "starting_structure": "a calculated one from the Open Quantum Materials Database"}, "ground_state": {"method": "r²SCAN", "program": "our DFT code", "energy_above_hull_meV_per_atom": 34, "magnetic_order": "none"}, "notes_on_the_results": {"notes": ["Part of Zr 4d lies far down, among the s bands, which pull its lower mark down to −9.8 eV, and can pull its centre too, which comes out at −3.84 eV, so neither is given as a value.", "Part of Ta 5d lies far down, among the s bands, which pull its lower mark down to −9.5 eV, and can pull its centre too, which comes out at −4.02 eV, so neither is given as a value.", "Within 1.5 eV of the Fermi level the density of states, per eV and atom and averaged over about 0.1 eV, is highest (0.62) at the upper end of that range. Within 1.5 eV of the Fermi level it is lowest (0.13) at −0.50 eV."]}, "run_times": {"this_property": ["Our DFT code, r²SCAN single point with density of states (24 atoms, 147 k-points, 1,014-point k-mesh for the density of states): 96 s on 16 vCPUs (AMD EPYC)."]}}